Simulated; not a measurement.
{"formula": "Li2Mn3GaO8", "space_group": "C2/m", "property": "magnetic ground state among collinear orders", "method": {"name": "r²SCAN+U (U = 1.7 eV on Mn)", "program": "dft", "known_error": "On oxides and halides with a U in our tests, it told rightly whether a magnet has a net moment or is an antiferromagnet in 158 of 184, missed measured ordered moments by 0.3 μB on average, and gave an order to 10 of 11 that really have none. Its competing phases and elements may have used any of our builds. Put on one zero, their energies agreed within 0.13 meV per atom in nine of ten, but about one magnetic run in fifty ended in another state."}, "notes": ["The moments are spins alone, and a site's is that within a sphere whose radius is about 0.4 of its atom's shortest bond.", "A label such as Mn1 counts that element's sites, in the structure's order.", "In our tests on oxides, the gap in r²SCAN with a U missed measured ones by 0.5 eV on average, and was about as often too wide as too narrow."], "caution": "Some of these results are doubtful; see the notes after them.", "structure": {"cell": {"a": 10.114, "b": 5.714, "c": 5.784, "beta": 123.23}, "sites": [["Li", "4i", 0.3869, 0, 0.1331], ["Mn", "2a", 0, 0, 0], ["Mn", "4f", 0.25, 0.25, 0.5], ["Ga", "2c", 0, 0, 0.5], ["O", "4i", 0.2373, 0, 0.7109], ["O", "4i", 0.259, 0, 0.2928], ["O", "8j", 0.0238, 0.2275, 0.2681]], "relaxed_in": "r²SCAN+U (U = 1.7 eV on Mn)", "starting_structure": "a calculated one from the Materials Project"}, "values": {"magnetic_order": "antiferromagnetic", "kind_of_order_is_decided_in_this_method": true, "net_moment_μB_per_formula_unit": 0.0, "site_moments_μB": {"Mn1": [3.37, -3.37], "Mn2": [2.68, -2.68], "O1": [0.04, -0.04], "O2": [0.06, -0.06], "O3": [0.03, -0.03]}, "list_of_orders": [{"order": "the ground state's order (spins opposed in none of the Mn2–Mn2 pairs at 2.86 Å, none of the Mn1–Mn2 pairs at 2.96 Å, all at 4.98 Å, none at 5.01 Å and all of the Mn2–Mn2 pairs at 5.06 Å)", "energy_meV_per_magnetic_atom": -1.9}, {"order": "parallel spins", "energy_meV_per_magnetic_atom": 0}, {"order": "spins opposed in half of the Mn2–Mn2 pairs at 2.86 Å, 1/4 of the Mn1–Mn2 pairs at 2.96 Å, 3/4 at 4.98 Å, 3/4 at 5.01 Å and half of the Mn2–Mn2 pairs at 5.06 Å", "energy_meV_per_magnetic_atom": 9.5}, {"order": "spins opposed in all of the Mn2–Mn2 pairs at 2.86 Å, half of the Mn1–Mn2 pairs at 2.96 Å, half at 4.98 Å, half at 5.01 Å and none of the Mn2–Mn2 pairs at 5.06 Å", "energy_meV_per_magnetic_atom": 22}]}, "ground_state": {"method": "r²SCAN+U", "program": "dft", "energy_above_hull_meV_per_atom": 5}, "notes_on_the_results": {"notes": ["By their coarse meshes of k-points, the list's energies can be several meV off.", "Spins are parallel out to 2.96 Å, and opposed in all of the Mn1–Mn2 pairs at 4.98 Å and in none at 5.01 Å.", "This is the lowest state found from 11 collinear starts. The list's distances and energies, per Mn, are from rougher runs with fewer k-points, on the structure relaxed from parallel spins. With the full k-points, and relaxed only where that promised a gain, this state lies 1.9 meV per Mn below parallel spins. Relaxing this order promised next to no gain, so its structure is the one to which the parallel start relaxed. The list leaves out further states, from +14.1 up.", "The electrons with a U may settle in several states, and this is the lowest that a search found in this cell."]}}